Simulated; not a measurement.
{"formula": "GdSF", "space_group": "P4/nmm", "property": "Bader charges", "method": {"name": "r²SCAN, with Bader's analysis of the density", "program": "our DFT code", "known_error": "In our tests on over 100 crystals, our DFT code's and VASP's mean charges of an element differed by 0.01 e in the median, and by about 0.3 e at most, in perchlorates, where our DFT code's match a calculation with all the electrons."}, "notes": ["A Bader charge is not an oxidation state: in a salt it's usually smaller, and in an alloy it also counts how the atoms share the space.", "Our own script averages the atoms' charges, and gives any maximum of the density on a bond between two like atoms of a non-metal or metalloid to those atoms.", "The remaining notes are on the crystal's structure and ground state.", "The gap in r²SCAN is typically 20 to 30% too narrow, by our tests.", "r²SCAN can choose the wrong magnetic order, or give one to a crystal that really has none."], "structure": {"origin_choice": 2, "cell": {"a": 3.836, "c": 6.859}, "sites": [["Gd", "2c", 0.25, 0.25, 0.2287], ["S", "2c", 0.25, 0.25, 0.6465], ["F", "2a", 0.75, 0.25, 0]], "relaxed_in": "r²SCAN", "starting_structure": "a measured one from the Crystallography Open Database"}, "values": {"mean_charges_e": {"Gd": 2.09, "S": -1.26, "F": -0.83}, "mean_basin_volumes_Å3": {"Gd": 14.8, "S": 24.1, "F": 11.5}}, "ground_state": {"method": "r²SCAN", "program": "our DFT code", "energy_above_hull_meV_per_atom": 0, "magnetic_order": "antiferromagnetic"}, "run_times": {"this_property": ["Our DFT code, r²SCAN single point with Bader charges (12 atoms, 250 k-points, spin-polarised): 21 s on 16 vCPUs (AMD EPYC)."]}}